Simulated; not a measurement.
{"formula": "K3Ta2AsS11", "space_group": "Cc", "property": "the paramagnet's gap, local moments and mass enhancement, from its d electrons' repulsion", "method": {"name": "DFT+DMFT, starting from the crystal as relaxed in r²SCAN", "program": "w2dynamics 1.1.5; Quantum ESPRESSO 7.5; TRIQS 4.0.2", "settings": {"double_counting": "fixed", "bands": "pbesol", "kelvin": 600, "anion_u": true}, "run_in": "PBEsol+DMFT at 600 K with a fixed double counting", "by_quantity": ["band gap: PBEsol+DMFT at 600 K with a fixed double counting, paramagnetic"], "in_general": "Dynamical mean-field theory solves open d shells' density–density repulsion by quantum Monte Carlo, without magnetic order, spin–orbit coupling or correlations between atoms. It starts from DFT, with a fixed U lowering anions' p levels. U is from linear response (±0.5 eV), and J 70% of the atom's. Gaps are mostly within 1 eV of measurement (Fe₂O₃'s is nearly doubled), γ within about threefold. Some Mott insulators stay metallic. This calculation starts from PBEsol's bands. In our tests its gaps on r²SCAN's and PBEsol's bands differed by up to about 0.8 eV, either way. On r²SCAN's its γ was lower in 9 of 10 metals, typically by 15%, and so further below measurement in 8. On r²SCAN's bands over a third of the high-spin oxides of Mn, Fe and Co didn't settle, and so got no values. On PBEsol's, the fluoride MnF₂'s gap is 2 to 4 eV too narrow. Quantum ESPRESSO gives the bands and U. TRIQS gives the orbitals and lattice sums, and w2dynamics the Monte Carlo, which TRIQS repeats. Our own scripts run the loop, fit the self-energy, and derive gaps, masses and γ.", "caveats": ["A broad band may give none, though it holds many states. The gap is found from a self-energy that is continued from imaginary frequencies, so gaps that differ by under about 0.4 eV may differ only by noise.", "Hund's coupling, the double counting and the use of a U on anions were chosen here to suit measured gaps, masses and heat capacities, perhaps including this crystal's."]}, "structure": {"cell": {"a": 14.444, "b": 12.679, "c": 9.607, "beta": 99.81}, "sites": [["K", "4a", 0, 0.0661, 0], ["K", "4a", 0.1236, 0.413, 0.7592], ["K", "4a", 0.2455, 0.0709, 0.6598], ["Ta", "4a", 0.1998, 0.23, 0.2801], ["Ta", "4a", 0.3892, 0.2914, 0.098], ["As", "4a", 0.4626, 0.1496, 0.8344], ["S", "4a", 0.0368, 0.1667, 0.6865], ["S", "4a", 0.0974, 0.3024, 0.0721], ["S", "4a", 0.1176, 0.3488, 0.4263], ["S", "4a", 0.1327, 0.0803, 0.3324], ["S", "4a", 0.2048, 0.2047, 0.0263], ["S", "4a", 0.3028, 0.4562, 0.0386], ["S", "4a", 0.3077, 0.4066, 0.2444], ["S", "4a", 0.3315, 0.2506, 0.4795], ["S", "4a", 0.3668, 0.1666, 0.3103], ["S", "4a", 0.4001, 0.3104, 0.844], ["S", "4a", 0.4066, 0.0993, 0.0324]], "relaxed_in": "r²SCAN", "starting_structure": "a measured one from the Crystallography Open Database"}, "values": {"paramagnet's_state_by_DMFT_(insulator_semimetal_bad_metal_damped_metal_or_Fermi_liquid)": "insulator", "paramagnet's_gap_by_DMFT_in_eV": 2.2, "magnetic_ions'_share_of_the_states_at_the_poorer_edge_of_the_gap_by_DMFT_taken_as_0_if_there_is_no_gap_or_a_wide_band_sets_it_in_%": 0, "mass_enhancement_by_DMFT": null, "electronic_heat_capacity_coefficient_γ_by_DMFT_per_formula_unit_in_mJ/(mol_K²)": null, "paramagnet's_largest_lasting_local_moment_along_one_axis_by_DMFT_in_μB": 0, "largest_instantaneous_local_moment_along_one_axis_by_DMFT_in_μB": 1.6}, "notes_on_the_results": {"notes": ["DFT+DMFT of the paramagnet at 600 K, by w2dynamics and TRIQS on Quantum ESPRESSO's PBEsol bands without spin. A fixed U, from linear response in other compounds, acts on the p shells: 2 eV on As and 3 eV on S. The d shells have U from linear response and J at 70% of the free atom's: 2.6 and 0.45 eV for Ta1; 2.6 and 0.45 eV for Ta2. Spin–orbit coupling is left out, though in Ta it can decide the state. The double counting is fixed at the bands' own d counts, which holds the shells near those, in place of the density's feedback.", "The paramagnet is an insulator, with a gap of 2.2 eV, where the bands have a gap of 2.3 eV. In their nearest 0.5 eV, the main bodies of states are 1% Ta1 d and 2% Ta2 d on the filled side and 30% Ta1 d and 23% Ta2 d on the empty one.", "Ta1's d shell holds 3.59 electrons with its share of the bonds (3.63 in the bands), and that number fluctuates by ±1.20. Electrons in each orbital: 0.62; 0.62; 0.75; 0.77; 0.83.", "Ta1's moment is 1.60 μB at any instant, as a root mean square along one axis, and 0.00 μB of that lasts rather than being screened. Its d states peak at about −2.8 and +1.5 eV from the middle of the gap.", "Ta2's d shell holds 3.58 electrons with its share of the bonds (3.62 in the bands), and that number fluctuates by ±1.20. Electrons in each orbital, lowest level first: 0.61; 0.64; 0.70; 0.79; 0.84.", "Ta2's moment is 1.60 μB at any instant, as a root mean square along one axis, and 0.00 μB of that lasts rather than being screened. Its d states peak at about −2.9, +1.7 and +3.4 eV from the middle of the gap. Peaks that lie over 1 eV away are rough, and may merge. A broad band may give none, though it holds many states. The gap is found from a self-energy that is continued from imaginary frequencies, so gaps that differ by under about 0.4 eV may differ only by noise."]}, "run_times": {"this_calculation": ["Quantum ESPRESSO, DFPT@PBEsol linear-response Hubbard U with its ground state (34 atoms, 2 perturbed atoms, coarse k- and q-meshes): 25 min on 16 vCPUs (Intel Xeon)."]}}